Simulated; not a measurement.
{"formula": "C", "space_group": "Fd-3m", "property": "the optical frequencies, with the atoms that move in each", "method": {"name": "lattice dynamics at Γ, starting from the crystal as relaxed in optB86b-vdW", "program": "VASP 6.6.1", "run_in": "optB86b-vdW", "as_run": ["VASP calculated the vibrations at Γ from displacements in optB86b-vdW, for the relaxed crystal."], "in_general": "The harmonic frequencies at the zone centre of the primitive cell are calculated in the ground state's own method and magnetic order, for a metal or an insulator. They leave out the longitudinal shift, anharmonicity and the rest of the zone, so they can't show that a crystal is stable. Against 15 or more crystals' measurements, r²SCAN's and HSE06's highest frequency was typically 2 or 3% off, more if soft. Our DFT code gives the force constants, or VASP the forces on displaced atoms, from which our own scripts take them. The scripts impose the crystal's symmetry and the acoustic sum rule, and find the modes."}, "notes": ["VASP calculated the vibrations at Γ from displacements in optB86b-vdW, for the relaxed crystal."], "values": {"lowest_optical_vibration_at_Γ_in_cm⁻¹": 1295, "highest_vibration_at_Γ_without_the_longitudinal_shift_in_cm⁻¹": 1295}, "structure": {"origin_choice": 2, "cell": {"a": 3.568}, "sites": [["C", "8a", 0.125, 0.125, 0.125]], "relaxed_in": "optB86b-vdW", "starting_structure": "a measured one from the Crystallography Open Database"}, "notes_on_the_results": {"notes": ["Optical vibrations at Γ in cm⁻¹: 1295 (×3).", "The root mean square of all the frequencies at Γ, with the three acoustic ones as zero, is 916 cm⁻¹."]}, "run_times": {"this_calculation": ["VASP, optB86b-vdW forces in one displaced cell for Γ phonons (2 atoms, 9×9×9 k-mesh): 14 s on 16 vCPUs (AMD EPYC)."]}}